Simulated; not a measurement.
{"formula": "La2NiGeO6", "space_group": "P2_1/c", "property": "refractive index and optical absorption", "method": {"name": "r²SCAN+U by independent particles, moved to HSE06's gap, without excitons, local fields, phonons or spin–orbit coupling", "program": "dft", "known_error": "We have no test on magnets, and in our tests on 54 other crystals with direct gaps over 1.2 eV, it missed the refractive index measured below the gap by 3% on average."}, "notes": ["In a magnet one shift for all transitions is crude, and those within an ion's own shell, which colour many such crystals, are missing. r²SCAN+U misplaces the f levels of La, so the transitions from or to them are unreliable.", "The onsets share the error of HSE06's gap. In our tests on 44 magnetic insulators of 3d metals, HSE06 missed the measured gap, mostly an edge of absorption, by 0.7 eV on average, and was usually too wide.", "The remaining notes are on the crystal's structure and ground state.", "In our tests on oxides of divalent Mn or Ni, the gap in r²SCAN with a U was mostly too narrow, by up to 1.8 eV.", "r²SCAN+U can choose the wrong magnetic order, or give one to a crystal that really has none."], "structure": {"cell": {"a": 5.525, "b": 5.492, "c": 9.522, "beta": 125.26}, "sites": [["La", "4e", 0.2553, 0.023, 0.75], ["Ni", "2a", 0, 0, 0], ["Ge", "2d", 0.5, 0, 0.5], ["O", "4e", 0.1907, 0.0092, 0.2611], ["O", "4e", 0.2741, 0.7149, 0.0375], ["O", "4e", 0.3256, 0.2335, 0.0381]], "relaxed_in": "r²SCAN+U (U = 2.4 eV on Ni)", "starting_structure": "a calculated one from the Alexandria database"}, "values": {"refractive_index_at_long_wavelengths": 2.08, "electronic_permittivity": 4.31, "refractive_index_at_589_nm": 2.11, "refractive_index_at_589_nm_by_polarisation": {"perpendicular to the ab plane": 2.1, "at 4° from b": 2.11, "at 3° from a": 2.13}, "birefringence_at_long_wavelengths": 0.028, "birefringence_at_589_nm": 0.029, "abbe_number": 41, "onset_of_direct_absorption_at_1_per_μm_eV": 5.17, "onset_above_band_gap_eV": 0.41, "onset_of_direct_absorption_at_10_per_μm_eV": 5.77, "direct_absorption_at_589_nm_per_μm": 0, "efficiency_of_an_ideal_solar_cell_0.5_μm_thick_by_direct_absorption_percent": 0.0}, "ground_state": {"method": "r²SCAN+U", "program": "dft", "energy_above_hull_meV_per_atom": 0, "magnetic_order": "antiferromagnetic"}, "notes_on_the_results": {"notes": ["Every transition is moved up by 1.12 eV, which makes the least direct gap 4.76 eV, as in HSE06. That is also its band gap.", "The transition across r²SCAN+U's least direct gap is forbidden or nearly so: its Kane energy 2|p|²/m is under 0.01 eV. The first transition at that point whose mean Kane energy is 1 eV or more lies 1.81 eV higher.", "Direct absorption that is under 1 per μm, but can still matter in a thick piece, begins at the least direct gap of 4.76 eV.", "Some polarisation reaches 1 per μm at 5.08 eV, and at 5.33 eV all of them do, a spread of 0.24 eV. The first polarisation lies at 40° from b and the last at 18° from c, 86° apart.", "Up to 12 eV, the mean ε₂, smoothed by 0.1 eV, has a peak of 6.2 at 9.7 eV."]}, "run_times": {"this_property": ["HSE06 single point with band energies (40 atoms, 18 k-points, bands at 6 k-points, spin-polarised): 65 s on 32 vCPUs (AMD EPYC).", "r²SCAN+U single point with independent-particle optics (40 atoms, 96 k-points, 403 bands, k·p interpolation between the k-points, spin-polarised): 6.1 min on 16 vCPUs (AMD EPYC).", "r²SCAN+U single point with independent-particle optics (40 atoms, 96 k-points, 1 k-point for the optics, 181 empty bands, spin-polarised): 2.9 min on 16 vCPUs (AMD EPYC).", "Together these used 3.0 vCPU-hours."]}}